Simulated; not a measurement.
{"formula": "Sc4Ga2Al5", "space_group": "P2/m", "property": "relaxed structure and formation energy", "method": {"name": "r²SCAN", "program": "dft", "known_error": "On alloys and other crystals with few anions or none in our tests, it missed measured formation enthalpies by 0.05 eV per atom and volumes by 1.5% on average. Its competing phases and elements may have used any of our builds. Put on one zero, their energies agreed within 0.13 meV per atom in nine of ten, but about one magnetic run in fifty ended in another state."}, "notes": ["A learned potential took the relaxation's first steps, and DFT finished it. No distortion of lower symmetry was looked for, except any that an order of spins or orbitals brings, so the crystal may be unstable against one.", "The hull is built from a list of measured and predicted phases of these elements, in the same method. Most of those were relaxed by a learned potential and then loosely by DFT, which in a few left the potential's cell as it was.", "In our tests the cohesive energies of 22 transition metals missed by 0.4 eV per atom on average, and a compound carries its elements' errors in proportion.", "The states at the Fermi level are averaged over about 0.1 eV.", "A label such as Sc1 counts that element's sites, in the structure's order.", "The formation energy is relative to hcp Sc (ferromagnetic in r²SCAN, unlike the real metal; the moments lower that metal by about 40 meV per Sc atom), α-Ga and fcc Al.", "Our list of phases has no other structure of this formula, so none was compared."], "values": {"formation_energy_eV_per_atom": -0.488, "energy_above_hull_meV_per_atom": 103, "cohesive_energy_eV_per_atom": 4.1, "band_gap_eV": 0.0, "states_at_fermi_level_per_eV_per_atom": 0.52, "unenhanced_sommerfeld_coefficient_mJ_per_K2_per_mol_of_atoms": 1.22, "density_g_per_cm3": 3.7, "volume_Å3_per_atom": 18.55, "magnetic_order": "none", "dimensions_of_bonding": 3, "is_polar": false, "nearest_neighbours_Å": {"Ga–Ga": 2.56, "Ga–Al": 2.68, "Al–Al": 2.73, "Sc–Ga": 2.84}, "neighbours": {"Sc1": "4 Ga (2 at 2.88 and 2 at 2.91 Å), 6 Al (2 at 2.97, 2 at 3.01 and 2 at 3.02 Å) and 3 Sc (2 at 3.14 and 1 at 3.26 Å)", "Sc2": "2 Ga at 2.84 Å, 8 Al at 2.96 to 3.07 Å and 3 Sc (2 at 3.14 and 1 at 3.30 Å)", "Ga": "3 Ga (1 at 2.56 and 2 at 3.14 Å), 2 Al at 2.68 and 2.69 Å and 6 Sc (2 at 2.84, 2 at 2.88 and 2 at 2.91 Å)", "Al1": "6 Al (4 at 2.73 and 2 at 3.14 Å) and 4 Sc at 2.96 Å", "Al2": "1 Ga at 2.69 Å, 4 Al (1 at 2.73, 1 at 2.79 and 2 at 3.14 Å) and 6 Sc (2 at 2.97, 2 at 3.01 and 2 at 3.07 Å)", "Al3": "1 Ga at 2.68 Å, 4 Al (1 at 2.73, 1 at 2.79 and 2 at 3.14 Å) and 6 Sc (2 at 3.01 and 4 at 3.02 Å)"}, "lowest_mixture_of_other_formulas": [{"formula": "ScAl2", "space_group": "Fd-3m", "share_of_atoms": 0.545, "formation_energy_eV_per_atom": -0.53, "structure_is_from": "the Materials Project"}, {"formula": "Sc2Ga2Al", "space_group": "P4/mbm", "share_of_atoms": 0.455, "formation_energy_eV_per_atom": -0.663, "structure_is_from": "Alexandria"}], "energy_above_that_mixture_meV_per_atom": 103}, "structure": {"cell": {"a": 7.094, "b": 3.143, "c": 9.179, "beta": 94.39}, "sites": [["Sc", "2m", 0.2235, 0, 0.5568], ["Sc", "2m", 0.3325, 0, 0.1149], ["Ga", "2n", 0.4387, 0.5, 0.365], ["Al", "1b", 0, 0.5, 0], ["Al", "2n", 0.0628, 0.5, 0.2967], ["Al", "2n", 0.3051, 0.5, 0.835]], "relaxed_in": "r²SCAN", "before_relaxation": {"source": "a calculated one from the Alexandria database", "space_group": "P2/m", "cell": {"a": 7.132, "b": 3.146, "c": 9.216, "beta": 94.33}, "sites": [["Sc", "2m", 0.2217, 0, 0.5574], ["Sc", "2m", 0.3314, 0, 0.1146], ["Ga", "2n", 0.4387, 0.5, 0.3644], ["Al", "1b", 0, 0.5, 0], ["Al", "2n", 0.062, 0.5, 0.2962], ["Al", "2n", 0.3052, 0.5, 0.8355]]}}, "notes_on_the_results": {"notes": ["No lower state came from starting with parallel or opposed spins. The first, coarse run had moments, which died in the relaxation."]}, "run_times": {"relaxation_and_ground_state": ["The learned potential PET-MAD, first guess at the structure, which DFT may not use (11 atoms): 12 s on 4 vCPUs (AMD EPYC).", "r²SCAN single point, 3 runs (11 atoms): from 7 s (192 k-points, light settings) to 17 s (48 k-points, spin-polarised) on 4 vCPUs (AMD EPYC), summing to 36 s.", "r²SCAN single point, 9 runs: from 8 s to 14 s (both of those: 11 atoms, 160 k-points, spin-polarised, light settings) on 16 vCPUs (AMD EPYC), summing to 98 s.", "r²SCAN relaxation, 2 runs (11 atoms, 192 k-points, spin-polarised, 5 steps): 33 s each on 16 vCPUs (AMD EPYC).", "r²SCAN single point with band energies (11 atoms, 240 k-points, bands at 324 k-points): 16 s on 16 vCPUs (AMD EPYC).", "Together these used 51 vCPU-minutes."]}}